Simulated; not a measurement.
{"series": "Responses to fields and strains: ZrO2 with 2n Ga on cation sites and n anion vacancies, in a cell of 32 formula units, as a (001) film at 0% strain", "what_changes": "the number n", "about": "These values are gathered from the members' own records, and the series may have further members that aren't given here. A pair of members is compared in the methods that have both. The methods disagree on it if two put it in opposite orders, each by more than any stated margin, and it's otherwise too close to tell if one is within that margin. Signs are counted likewise. A percentage is null where the mean size is within the margin. Agreement between methods doesn't show that they're right.", "quantities": [{"quantity": "the polar phase's static permittivity normal to the film", "methods_and_checks": ["DFT, for one domain at 0 K, from structures that the learned potential PET-MAD proposed. Each functional has its own relaxations. Against measurements, the static permittivity of stress-free cells in r²SCAN+rVV10 had errors of −31 to +145% (8 values) in HfO2 and its alloys and −11 to +27% (6 values) in ZrO2 and its alloys."], "members": [{"member": "n = 0 (Zr32O64)", "r²SCAN+rVV10": 26.7, "r²SCAN": 27.6, "PBEsol": 27.4, "LDA": 25.5}, {"member": "n = 1 (Zr30Ga2O63)", "r²SCAN+rVV10": 35.5, "r²SCAN": 36.1, "PBEsol": 35.9, "LDA": 35.9}, {"member": "n = 2 (Zr28Ga4O62)", "note": "In every method the polar cell lies 33 to 34% of the way from the pure phase to the tetragonal phase, so its piezoelectric constants can be far from an undistorted one's. The polar phase's ions don't respond linearly to fields of ±1 MV/cm in r²SCAN+rVV10, so its linear values may hold only for much smaller ones.", "r²SCAN+rVV10": 49.5, "r²SCAN": 51.6, "PBEsol": 52.8}], "agreement": {"margin": 0.5, "all methods": {"on_each_member's_sign": {"agree": 3, "disagree": 0}, "on_each_pair's_order": {"agree": 3, "disagree": 0}}, "r²SCAN against r²SCAN+rVV10": {"on_each_member's_sign": {"agree": 3, "disagree": 0}, "on_each_pair's_order": {"agree": 3, "disagree": 0}, "mean_difference": 1.2, "mean_absolute_difference_as_percent_of_the_mean_size": 3.2, "mean_absolute_difference_in_changes_between_members_as_percent_of_their_mean_size": 6.6}, "PBEsol against r²SCAN+rVV10": {"on_each_member's_sign": {"agree": 3, "disagree": 0}, "on_each_pair's_order": {"agree": 3, "disagree": 0}, "mean_difference": 1.47, "mean_absolute_difference_as_percent_of_the_mean_size": 3.9, "mean_absolute_difference_in_changes_between_members_as_percent_of_their_mean_size": 12.7}, "LDA against r²SCAN+rVV10": {"on_each_member's_sign": {"agree": 2, "disagree": 0}, "on_each_pair's_order": {"agree": 1, "disagree": 0}, "mean_difference": -0.4, "mean_absolute_difference_as_percent_of_the_mean_size": 2.6, "mean_absolute_difference_in_changes_between_members_as_percent_of_their_mean_size": 18.2}}}, {"quantity": "the polar phase's e33, in C/m²", "methods_and_checks": ["DFT, for one domain at 0 K, from structures that the learned potential PET-MAD proposed. Each functional has its own relaxations. Signs are for an axis along the polarisation, as counted from the fluorite structure. This quantity wasn't checked against measurements in HfO2 or ZrO2."], "members": [{"member": "n = 0 (Zr32O64)", "r²SCAN+rVV10": -1.66, "r²SCAN": -1.49, "PBEsol": -1.57, "LDA": -1.78}, {"member": "n = 1 (Zr30Ga2O63)", "r²SCAN+rVV10": -1.28, "r²SCAN": -1.11, "PBEsol": -1.2, "LDA": -1.32}, {"member": "n = 2 (Zr28Ga4O62)", "note": "In every method the polar cell lies 33 to 34% of the way from the pure phase to the tetragonal phase, so its piezoelectric constants can be far from an undistorted one's. The polar phase's ions don't respond linearly to fields of ±1 MV/cm in r²SCAN+rVV10, so its linear values may hold only for much smaller ones.", "r²SCAN": -1.07, "PBEsol": -1.13}]}, {"quantity": "the polar phase's d33 with its plane clamped, in pm/V", "methods_and_checks": ["DFT, for one domain at 0 K, from structures that the learned potential PET-MAD proposed. Each functional has its own relaxations. Signs are for an axis along the polarisation, as counted from the fluorite structure. This quantity wasn't checked against measurements in HfO2 or ZrO2."], "members": [{"member": "n = 0 (Zr32O64)", "r²SCAN+rVV10": -4.42, "r²SCAN": -3.91, "PBEsol": -4.3, "LDA": -4.77}, {"member": "n = 1 (Zr30Ga2O63)", "r²SCAN+rVV10": -3.39, "r²SCAN": -2.97, "PBEsol": -3.32, "LDA": -3.5}, {"member": "n = 2 (Zr28Ga4O62)", "note": "In every method the polar cell lies 33 to 34% of the way from the pure phase to the tetragonal phase, so its piezoelectric constants can be far from an undistorted one's. The polar phase's ions don't respond linearly to fields of ±1 MV/cm in r²SCAN+rVV10, so its linear values may hold only for much smaller ones.", "r²SCAN": -2.83, "PBEsol": -3.06}]}, {"quantity": "the tetragonal phase's static permittivity normal to the film, with its fourfold axis in the film's plane", "methods_and_checks": ["DFT, for one domain at 0 K, from structures that the learned potential PET-MAD proposed. Each functional has its own relaxations. Against measurements, the static permittivity of stress-free cells in r²SCAN+rVV10 had errors of −31 to +145% (8 values) in HfO2 and its alloys and −11 to +27% (6 values) in ZrO2 and its alloys."], "members": [{"member": "n = 0 (Zr32O64)", "r²SCAN+rVV10": 69.7, "r²SCAN": 81.7, "PBEsol": 76.4, "LDA": 58.3}, {"member": "n = 1 (Zr30Ga2O63)", "r²SCAN+rVV10": 55.4, "r²SCAN": 64.3, "PBEsol": 60.2, "LDA": 47.8}, {"member": "n = 2 (Zr28Ga4O62)", "note": "In every method the tetragonal cell has distorted with the cell's own period, and only 48 to 52% of the Hf and Zr that could have eight bonds keep them. That can halve its permittivity.", "r²SCAN+rVV10": 34.3, "r²SCAN": 35.5, "PBEsol": 36.5, "LDA": 33.9}], "agreement": {"margin": 0.6, "all methods": {"on_each_member's_sign": {"agree": 3, "disagree": 0}, "on_each_pair's_order": {"agree": 3, "disagree": 0}}, "r²SCAN against r²SCAN+rVV10": {"on_each_member's_sign": {"agree": 3, "disagree": 0}, "on_each_pair's_order": {"agree": 3, "disagree": 0}, "mean_difference": 7.37, "mean_absolute_difference_as_percent_of_the_mean_size": 13.9, "mean_absolute_difference_in_changes_between_members_as_percent_of_their_mean_size": 30.5}, "PBEsol against r²SCAN+rVV10": {"on_each_member's_sign": {"agree": 3, "disagree": 0}, "on_each_pair's_order": {"agree": 3, "disagree": 0}, "mean_difference": 4.57, "mean_absolute_difference_as_percent_of_the_mean_size": 8.6, "mean_absolute_difference_in_changes_between_members_as_percent_of_their_mean_size": 12.7}, "LDA against r²SCAN+rVV10": {"on_each_member's_sign": {"agree": 3, "disagree": 0}, "on_each_pair's_order": {"agree": 3, "disagree": 0}, "mean_difference": -6.47, "mean_absolute_difference_as_percent_of_the_mean_size": 12.2, "mean_absolute_difference_in_changes_between_members_as_percent_of_their_mean_size": 31.1}}}, {"quantity": "the monoclinic phase's static permittivity normal to the film, with its long axis (when stress-free) along the film's normal and its twofold axis in the film's plane", "methods_and_checks": ["DFT, for one domain at 0 K, from structures that the learned potential PET-MAD proposed. Each functional has its own relaxations. Against measurements, the static permittivity of stress-free cells in r²SCAN+rVV10 had errors of −31 to +145% (8 values) in HfO2 and its alloys and −11 to +27% (6 values) in ZrO2 and its alloys."], "members": [{"member": "n = 0 (Zr32O64)", "r²SCAN+rVV10": 16.4, "r²SCAN": 16.8, "PBEsol": 17.0, "LDA": 16.0}, {"member": "n = 1 (Zr30Ga2O63)", "r²SCAN+rVV10": 16.7, "r²SCAN": 17.0, "PBEsol": 17.4, "LDA": 16.5}, {"member": "n = 2 (Zr28Ga4O62)", "r²SCAN+rVV10": 16.8, "r²SCAN": 17.1, "PBEsol": 17.4, "LDA": 16.5}], "agreement": {"margin": 0.2, "all methods": {"on_each_member's_sign": {"agree": 3, "disagree": 0}, "on_each_pair's_order": {"agree": 1, "disagree": 0, "too_close_to_tell": 2}}, "r²SCAN against r²SCAN+rVV10": {"on_each_member's_sign": {"agree": 3, "disagree": 0}, "on_each_pair's_order": {"agree": 1, "disagree": 0, "too_close_to_tell": 2}, "mean_difference": 0.333, "mean_absolute_difference_as_percent_of_the_mean_size": 2.0, "mean_absolute_difference_in_changes_between_members_as_percent_of_their_mean_size": 25.0}, "PBEsol against r²SCAN+rVV10": {"on_each_member's_sign": {"agree": 3, "disagree": 0}, "on_each_pair's_order": {"agree": 2, "disagree": 0, "too_close_to_tell": 1}, "mean_difference": 0.633, "mean_absolute_difference_as_percent_of_the_mean_size": 3.8, "mean_absolute_difference_in_changes_between_members_as_percent_of_their_mean_size": 25.0}, "LDA against r²SCAN+rVV10": {"on_each_member's_sign": {"agree": 3, "disagree": 0}, "on_each_pair's_order": {"agree": 2, "disagree": 0, "too_close_to_tell": 1}, "mean_difference": -0.3, "mean_absolute_difference_as_percent_of_the_mean_size": 1.8, "mean_absolute_difference_in_changes_between_members_as_percent_of_their_mean_size": 50.0}}}]}